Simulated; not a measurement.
{"formula": "Zr4Ir3Pd", "space_group": "Pm", "property": "optical response and colour of a metal", "method": {"name": "r²SCAN", "program": "dft", "known_error": "In our tests on 21 metals, its reflectance near 633 nm missed the measured one by 4 percentage points in the median, but by 19 to 28 in copper, TiN and AuAl₂, and in an earlier test by 38 in VN."}, "notes": ["The spectrum is that of independent particles, without local fields or spin–orbit coupling. The free electrons' damping isn't calculated, but taken as 0.1 eV. The transitions between bands are smeared by 0.1 eV, and their lifetimes, which would smooth peaks and dips, are left out.", "A reflectance is a flat surface's at normal incidence, and the colour is that of its mirror reflection in daylight. They and ε are means over polarisations. The film is free-standing and has that mean ε, and the sunlight is AM1.5G. The sphere is far smaller than the wavelength, and a value for a range is a mean over photon energy.", "The lowest plasmon is taken as the first energy at which ε₁ rises through zero with an ε₂ under 2, or under 5 if that zero is sharp. The strongest peak of energy loss can lie far higher. Over 8 eV ε₁ often grazes zero, so the plasmon can be many eV wide, and another zero could have counted. Its energy hasn't been tested against measurement."], "structure": {"cell": {"a": 5.405, "b": 4.419, "c": 6.205, "beta": 90.14}, "sites": [["Zr", "1a", 0, 0, 0], ["Zr", "1a", 0.2239, 0, 0.4822], ["Zr", "1b", 0.5059, 0.5, 0.8442], ["Zr", "1b", 0.7177, 0.5, 0.3403], ["Ir", "1a", 0.5322, 0, 0.1153], ["Ir", "1a", 0.6961, 0, 0.6251], ["Ir", "1b", 0.1936, 0.5, 0.2114], ["Pd", "1b", 0.0242, 0.5, 0.7118]], "relaxed_in": "r²SCAN", "starting_structure": "a guess, made by putting other elements into another crystal's structure, and relaxing or resizing it with learned potentials"}, "values": {"unscreened_plasma_energy_of_free_electrons_eV": 3.23, "least_unscreened_plasma_energy_over_polarisations_eV": 2.91, "polarisation_of_plasmon_and_onset": "in the direction in which the crystal conducts best", "lowest_plasmon_eV": 13.68, "interband_onset_eV": null, "reflectance_percent": {"450 nm": 51, "550 nm": 49, "633 nm": 50, "650 nm": 50}, "permittivity_at_633_nm": {"ε1": 7.4, "ε2": 19}, "interband_ε2": {"0.5 eV": 70, "0.75 eV": 43, "1 eV": 33, "1.25 eV": 25, "1.5 eV": 22, "2 eV": 19, "3 eV": 20, "5 eV": 14}, "colour_CIELAB": {"L*": 76, "a*": 1, "b*": -2, "C*": 2}, "sunlight_absorbed_by_an_opaque_piece_percent": 45, "daylight_through_a_10_nm_film_percent": 22, "width_of_hyperbolic_range_eV": 0.0, "absorption_of_a_small_sphere_in_water_um2_per_um3": {"400 to 700 nm": 11, "700 to 1350 nm": 5.4}, "mean_interband_ε2_from_800_to_2500_nm": 36}, "ground_state": {"method": "r²SCAN", "program": "dft", "energy_above_hull_meV_per_atom": 4, "magnetic_order": "none"}, "notes_on_the_results": {"notes": ["The free electrons' plasma energy is 3.23 eV (3.5 at 10° from c, 3.2 at 11° from a and 2.9 along b). The plasmon is given for light polarised in the direction in which the crystal conducts best. That polarisation's ε₁ first rises through zero at 1.79 eV, but with an ε₂ of 20 that is too damped to count as a plasmon. The lowest zero that is sharp, or has little loss, is the plasmon at 13.68 eV.", "For light polarised in the direction in which the crystal conducts best, the ε₂ of the transitions between bands is already over 1 at 0.3 eV, the lowest energy that is looked at, so no onset is given. A clear window, in which it stays under 1 just above the plasmon, is looked for only where the plasmon lies under 5 eV.", "At 633 nm, depending on the polarisation, the reflectance runs from 48 to 51%, a contrast of 3 points.", "The absorption of a small sphere of it in water has no strong, clear peak between 0.5 and 5 eV, but rises to 39 μm² per μm³ by 5 eV. The sphere's plasmon needs ε₁ near −3.5 and a small ε₂.", "From 1.09 eV to 1.86 eV, ε₁ is negative for one polarisation and positive for another, and that is the widest of several such stretches. But to count as hyperbolic it has to be larger in size than ε₂ in both, and no such range is 0.05 eV wide. Within that stretch it comes nearest at 1.56 eV, where ε is −6.1 + 26i at 11° from c and 8.9 + 15i along b."]}, "run_times": {"this_property": ["r²SCAN single point with independent-particle optics (8 atoms, 392 k-points, 84 empty bands): 41 min on 16 vCPUs (AMD EPYC)."]}}